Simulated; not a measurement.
{"property": "capture of carriers at a defect's level", "host": "Hf₀.₅Zr₀.₅O₂ in hafnia's polar orthorhombic form, with Hf and Zr in alternate (001) planes", "formula": "HfZrO4", "space_group": "Pc", "defect": "W on a site of Hf next to a vacancy of O", "symbol": "W_Hf–v_O", "level": "(+3/+2)", "lies_on": "site 3 of O's 4 kinds (2 Hf and 2 Zr at a mean 2.19 Å in the crystal)", "method": "Every value is calculated by DFT, and not measured, in our plane-wave PAW DFT code. Each is under its method's name: the screened hybrid HSE06; DD-r²SCAN, which is r²SCAN with a share of 1/ε∞ = 0.205 of unscreened exact exchange; the middle-range hybrid HISS; or plain r²SCAN, whose gap is too narrow. The cell has 144 sites, on r²SCAN's lattice, with one mean-value k-point and smooth cutoffs centred on 510 eV (HSE06 and HISS) and 540 eV (DD-r²SCAN and r²SCAN). Each charge's start came from a search of many sites, shapes and spins in r²SCAN and HSE06, on an earlier build. HSE06 relaxed those starts. To find two states that a downhill path joins, one charge's structure is then given the other charge and relaxed. Each method relaxed both states at those spins, and followed each along the line through the minima, with closed shells kept unpolarised. Lower electronic states were searched for at both minima's structures, and not at the other points. The points take a looser SCF tolerance than the default, which moved a test's energy by under 0.2 meV. Where the carrier leaves its orbital on the defect, the difference of the two curves is extended as a straight line. Levels have Kumagai and Oba's correction (Phys. Rev. B 89, 195205), and count from that method's own band edges. The ions beyond the cell are added, as a second vibration that a point charge displaces, to the relaxation energies, Huang–Rhys factors, light, barriers and cross-sections. Cross-sections follow Alkauskas, Yan and Van de Walle (Phys. Rev. B 90, 075202), on each method's anharmonic curves. All take HSE06's electron–phonon coupling with the bands within 26 meV of the edge, uncorrected for the cell's charge, and a point charge's Sommerfeld factor at HSE06's harmonic mean mass. That analysis is by our own code. There is no spin–orbit coupling, dispersion term, vibrational entropy or narrowing of the gap by vibrations.", "lab_check": {"result": "This kind missed most of the marks that were set before it was compared with measurements. Only its levels passed. The figures are HSE06's, mostly for Si, Ge and GaN, and no gate oxide or silicon nitride was checked.", "levels": "Passed in HSE06 and DD-r²SCAN, and missed in the other two. 55 of 57 were found, and missed by 0.13 eV on average (10% of the gap), and by up to 0.67. DD-r²SCAN's missed by 0.13, HISS's by 0.18 and r²SCAN's by 0.28. Differences within a host missed by 0.14 eV, which is 90% of their mean size, though those over 0.2 eV had the right sign in 93% of pairs. The only three in oxides (Ga₂O₃ and ZnO) were all about 0.4 eV too shallow (34 to 71% of their depth). HSE06's gaps of GaN and AlN are 8% too narrow, and the other hybrids' 5 to 16% too wide. Oxides' gaps may be further off.", "relaxation_energies": "Missed. 20 were too large by 0.17 eV on average (53% of the measured mean), as an offset and not a factor, and the other hybrids' were larger still. In GaN about 0.07 eV of that comes from how the measured ones are defined. Changes within a host were good to 28%, and those over 0.1 eV had the right sign in 96% of pairs. Ten phonon energies were 37% too low, largely as they leave out the ions beyond the cell.", "light": "Missed. All 16 energies were too low, by 0.45 eV on average (17%; DD-r²SCAN's missed by 12% and HISS's by 11%) and by up to 1.3 in ZnO, though changes over 0.2 eV within a host all had the right sign. Ten widths in GaN were within 11% on average, but their order was unreliable.", "cross_sections": "Missed badly. 30 of 44 got a value. The 16 that release under three times their relaxation energy were off by a median factor of 10, and by up to 10⁵. The other 14 were off by a median factor of about 6,000, and by up to 10¹⁰ or more, nearly all too low, as were all 7 at attractive centres.", "barriers": "Missed. The cross-sections' own had a value for only 11, which missed by 0.02 eV on average, or as much as their size. Of the 16 classical barriers on the curves, 8 were under 0.1 eV, and the rest were 0.12 to 2.3 eV. So a high barrier or a small cross-section here doesn't show that the real capture is slow."}, "known_error": "A random sample, of 69 levels of 25 defects, was repeated in HSE06 in a cell about twice as large, at one k-point. In gaps over 2 eV the levels moved by 0.3% of the gap on average, the relaxation energies by 1.5% of their mean and the barriers by 5% of theirs. In narrower gaps those were 1.3%, 7% and 27%, the last mostly in a few cases. Cross-sections typically moved under twofold, but at worst by over 10⁵ (in Ge). By the later, fuller set of those repeats, about one in nine distances between the minima, and one in seven Huang–Rhys factors, moved by 10% or more. Searching 26 crossings in all coordinates changed their barriers by about 20% of their mean, and lowered 5 by over 0.1 eV. In a small cell, VASP's HSE06 repeated 172 sums of the two relaxation energies to 0.3% of their mean in the wider gaps, and to 0.5% in the narrower. In one more it ended in another electronic state, and was 55% higher. A barrier that rests on an extended curve is rough. Searching 61 defects again, with three times the random moves, found a lower state at 7 of their 183 stable charges (4%).", "definitions": "Q is the mass-weighted distance along the straight line from the higher charge's minimum (x = 0) to the lower's (x = 1). A charge's relaxation energy is its energy at the other's structure above its own minimum. Its phonon energy is from the cell's curvature along Q about that minimum, and its Huang–Rhys factor counts the phonons in its relaxation. A barrier on the curves is the least classical energy at which the two states meet, with the carrier at its band's edge. Tunnelling or a crossing off the line can make a real activation energy far lower, and a repulsive centre's field adds to it. Marcus's is (released − λ)²/4λ, for the mean relaxation energy λ, where the two are within twofold. A capture is inverted if it releases more than the final charge's relaxation energy. Light's energies are vertical ones, between the level and that band's edge. They're given where they lie in the gap and both charges keep the carrier on the defect, and don't show that it glows. A width is at half height, for a Gaussian. It takes one vibration along the line for all those in the cell, and so is narrower than they would give wherever soft and stiff ones both take part. A cross-section is for direct capture by many phonons alone, into one final structure, and is the coefficient over √(3kT/m), with the density-of-states mass. It leaves out capture through excited or hydrogen-like states, other vibrations, Auger capture and light, so a real one can be far larger. The carrier is taken to be in its band, though many oxides trap holes by themselves. A host's atom between the sites, with an empty site beside it, has sometimes just swung aside by about 1 Å, with its bonds whole. A small v is a vacancy.", "notes_with_values_in_HSE06_unless_they_name_another_method": ["In this host HSE06 traps a hole with no defect, about 0.35 eV from its band's edge. So a defect binds one only by as much as its level is deeper than that.", "Some of these results are doubtful; see the notes after them."], "band_gap_eV": {"HSE06": 5.62, "DD-r²SCAN": 6.33, "HISS": 6.49, "r²SCAN": 4.47}, "level_above_valence_band_eV": {"HSE06": 3.07, "DD-r²SCAN": 3.48, "HISS": 3.73, "r²SCAN": 2.28}, "distance_between_the_minima_u½Å": {"HSE06": 3.41, "DD-r²SCAN": 3.32, "HISS": 3.23, "r²SCAN": 3.23}, "longest_move_of_an_atom_Å": {"HSE06": 0.17, "DD-r²SCAN": 0.17, "HISS": 0.18, "r²SCAN": 0.15}, "part_of_each_relaxation_energy_from_ions_beyond_the_cell_eV": 0.29, "states": [{"charge": 3, "net_spin_μB": 1, "structure_in_HSE06": "One W lies on a 7-fold site of Hf, with 6 O at 1.83 to 2.15 Å. A 4-fold site of O is empty, 2.36 Å from the W.", "relaxation_energy_eV": {"HSE06": 1.11, "DD-r²SCAN": 1.13, "HISS": 1.18, "r²SCAN": 1.0}, "phonon_energy_meV": {"HSE06": 24, "DD-r²SCAN": 25, "HISS": 27, "r²SCAN": 24}, "Huang_Rhys_factor": {"HSE06": 37.0, "DD-r²SCAN": 37.0, "HISS": 37.0, "r²SCAN": 34.0}}, {"charge": 2, "net_spin_μB": 0, "structure_in_HSE06": "One W lies on a 7-fold site of Hf, with 6 O at 1.83 to 2.18 Å. A 4-fold site of O is empty, 2.20 Å from the W.", "relaxation_energy_eV": {"HSE06": 1.15, "DD-r²SCAN": 1.17, "HISS": 1.21, "r²SCAN": 1.05}, "phonon_energy_meV": {"HSE06": 26, "DD-r²SCAN": 27, "HISS": 29, "r²SCAN": 26}, "Huang_Rhys_factor": {"HSE06": 36.0, "DD-r²SCAN": 36.0, "HISS": 36.0, "r²SCAN": 33.0}}], "electron_capture": {"reaction": "W_Hf–v_O(+3) + e⁻ → W_Hf–v_O(+2)", "centre": "attractive", "energy_released_eV": {"HSE06": 2.55, "DD-r²SCAN": 2.85, "HISS": 2.76, "r²SCAN": 2.19}, "barrier_rests_on_an_extended_curve_in": "r²SCAN", "Marcus's_barrier_eV": {"HSE06": 0.45, "DD-r²SCAN": 0.63, "HISS": 0.51, "r²SCAN": 0.33}, "emitted_light_eV": {"HSE06": 1.4, "DD-r²SCAN": 1.68, "HISS": 1.56, "r²SCAN": 1.14}, "its_width_at_0_K_eV": {"HSE06": 0.49, "DD-r²SCAN": 0.49, "HISS": 0.5, "r²SCAN": 0.48}, "absorbed_light_that_frees_the_carrier_eV": {"HSE06": 3.66, "DD-r²SCAN": 3.98, "HISS": 3.94, "r²SCAN": 3.19}, "doubts_on_the_cross_section": "With the coupling at W_Hf–v_O(+3) instead, HSE06 gives 2.5e-20 cm². An attractive centre often captures much faster through its hydrogen-like states.", "direct_multiphonon_cross_section_at_300_K_cm²": {"HSE06": 6e-18, "DD-r²SCAN": 6.8e-20, "HISS": 6.9e-19, "r²SCAN": 1.8e-16}, "its_range_among_the_hybrids_in_decades": 1.9, "in_HSE06": {"coupling_eV_per_u½Å": 0.03, "coupling_taken_at": "W_Hf–v_O(+2)", "Sommerfeld_factor_at_300_K": 28.0, "coefficient_at_300_K_cm³_per_s": 5.2e-11, "cross_section_cm²": {"150 K": 1.2e-18, "450 K": 3e-17}, "its_activation_energy_near_300_K_eV": 0.09}}, "hole_capture": {"reaction": "W_Hf–v_O(+2) + h⁺ → W_Hf–v_O(+3)", "centre": "repulsive", "energy_released_eV": {"HSE06": 3.07, "DD-r²SCAN": 3.48, "HISS": 3.73, "r²SCAN": 2.28}, "Marcus's_barrier_eV": {"HSE06": 0.83, "DD-r²SCAN": 1.18, "HISS": 1.35, "r²SCAN": 0.38}, "emitted_light_eV": {"HSE06": 1.96, "DD-r²SCAN": 2.35, "HISS": 2.55, "r²SCAN": 1.28}, "its_width_at_0_K_eV": {"HSE06": 0.49, "DD-r²SCAN": 0.49, "HISS": 0.51, "r²SCAN": 0.47}, "absorbed_light_that_frees_the_carrier_eV": {"HSE06": 4.22, "DD-r²SCAN": 4.65, "HISS": 4.94, "r²SCAN": 3.33}, "direct_multiphonon_cross_section_at_300_K_cm²": {"HSE06": "under 1e-24", "DD-r²SCAN": "under 1e-24", "HISS": "under 1e-24", "r²SCAN": 2.2e-23}, "in_HSE06": {"coupling_eV_per_u½Å": 0.0072, "coupling_taken_at": "W_Hf–v_O(+3)", "Sommerfeld_factor_at_300_K": 0.00048}}, "agreement_between_methods": {"the_level_lies": {"in the gap's upper half": "HSE06, DD-r²SCAN, HISS and r²SCAN"}, "the_lower_barrier_on_the_curves_is": {"the electron's": "HSE06, DD-r²SCAN, HISS and r²SCAN"}, "the_electron's_capture_is": {"inverted": "HSE06, DD-r²SCAN, HISS and r²SCAN"}, "the_hole's_capture_is": {"inverted": "HSE06, DD-r²SCAN, HISS and r²SCAN"}, "range_of_λ_among_the_hybrids_as_percent_of_its_mean": 6}, "atoms_in_HSE06": {"orbital_that_takes_the_carrier": "By Löwdin's projections at x = 0.5 and one k-point, which can make like atoms differ, it has 61% on W1 (mostly d), 7% on Zr1 (mostly d) and 5% on Zr2 (mostly d), and 1% on the half of the atoms that is furthest from the defect.", "bonds_and_near_distances_that_change_most_Å_from_+3_to_+2": ["Zr1–W1 3.768 → 3.497", "Zr2–W1 3.661 → 3.452", "Zr2–Zr1 3.813 → 3.635", "Zr2–O11 2.857 → 2.995", "O4–Hf3 2.241 → 2.134", "O2–W1 1.950 → 2.051", "Hf2–O5 2.283 → 2.187", "Zr2–O10 2.246 → 2.328", "Zr3–O5 2.280 → 2.201"], "shortest_distances_between_a_vacancy's_neighbours_Å": ["Zr–W 3.66 → 3.45 (3.43 in the perfect crystal)", "Zr–W 3.77 → 3.50 (3.48 in the perfect crystal)", "Hf–Zr 3.74 → 3.65 (3.48 in the perfect crystal)", "Zr–Zr 3.81 → 3.63 (3.54 in the perfect crystal)", "Hf–W 3.89 → 3.76 (3.53 in the perfect crystal)", "Hf–Zr 4.14 → 4.04 (3.90 in the perfect crystal)"], "columns": "atom | place at x = 0, in Å from the defect's middle | move to x = 1, in Å | moments at x = 0 and 1, in μB | Bader charges likewise", "nearest_atoms": ["W1 | -0.59 0.75 0.69 | 0.03 -0.10 -0.13 | 0.73 0.00 | 2.88 2.45", "O1 | -1.30 2.26 -0.06 | 0.01 -0.09 -0.07 | 0.02 0.00 | -1.22 -1.22", "O3 | -1.79 -0.32 1.82 | 0.04 -0.03 -0.04 | 0.01 0.00 | -1.32 -1.31", "O4 | 1.11 1.44 -0.10 | 0.07 0.09 0.02 | 0.04 0.00 | -1.33 -1.34", "O5 | -1.81 -0.29 -0.65 | -0.15 -0.04 0.00 | 0.03 0.00 | -1.37 -1.36", "O6 | 0.74 -0.69 1.56 | 0.03 -0.02 0.08 | 0.03 0.00 | -1.38 -1.39", "Zr1 | -0.87 -1.85 -2.01 | 0.05 0.09 0.07 | 0.02 0.00 | 2.70 2.65", "O7 | 0.80 -0.76 -2.96 | 0.01 0.00 -0.07 | 0.00 0.00 | -1.40 -1.41", "Zr2 | 1.93 0.73 -1.97 | -0.08 -0.03 0.06 | 0.01 0.00 | 2.72 2.68", "O8 | 3.01 -0.51 -0.69 | 0.03 0.03 0.00 | 0.00 0.00 | -1.39 -1.40", "Hf1 | 2.27 -1.88 0.69 | -0.02 0.03 -0.02 | 0.01 0.00 | 2.76 2.75", "O9 | 1.20 -3.28 -0.28 | 0.01 -0.01 0.02 | 0.00 0.00 | -1.39 -1.39", "Hf2 | -3.09 -1.73 0.57 | -0.01 -0.01 0.01 | 0.00 0.00 | 2.79 2.79", "Hf3 | 2.16 3.30 0.57 | 0.00 0.00 0.01 | 0.01 0.00 | 2.80 2.79", "O10 | 3.43 -0.36 -3.22 | 0.00 -0.01 0.00 | 0.00 0.00 | -1.38 -1.38", "Zr3 | -3.42 0.65 -1.97 | -0.01 0.00 0.00 | 0.00 0.00 | 2.75 2.75", "O11 | 3.75 2.16 -0.29 | 0.07 0.05 0.06 | 0.00 0.00 | -1.39 -1.38"]}, "curves_in_HSE06": {"columns": "x | Q in u½Å | the cell's energy in eV above its own minimum, of W_Hf–v_O(+3) | of W_Hf–v_O(+2). Brackets mark a point that the curve leaves out, as one charge's electrons are changing their state there or before it, and a dash one that wasn't obtained.", "points": ["-1.73 | -5.89 | 2.603 | –", "-1.28 | -4.37 | 1.408 | (3.601)", "-0.85 | -2.90 | 0.608 | 2.558", "-0.42 | -1.42 | 0.143 | 1.625", "0.00 | 0.00 | 0.000 | 0.866", "0.25 | 0.85 | 0.051 | 0.504", "0.50 | 1.71 | 0.203 | 0.231", "0.75 | 2.56 | 0.458 | 0.059", "1.00 | 3.41 | 0.819 | 0.000", "1.39 | 4.73 | 1.599 | 0.151", "1.77 | 6.03 | 2.639 | 0.611", "2.15 | 7.33 | 3.966 | 1.409", "2.54 | 8.68 | 5.635 | 2.608"]}, "host_crystal": {"primitive_cell_Å": ["0.0000 5.0511 0.0000", "-0.0077 0.0000 5.0781", "5.2654 0.0000 -0.0080"], "supercell_matrix": [[-2, 1, -1], [1, -2, -1], [-1, -2, 1]], "nearest_image_Å": 12.5, "means_over_directions_in_r²SCAN": {"optical_permittivity": 4.88, "static_permittivity": 23.6, "mean_longitudinal_optical_phonon_meV": 83}, "masses_of_one_band_and_valley_in_HSE06": {"electron": {"density_of_states": 1.8, "harmonic_mean": 1.8}, "hole": {"density_of_states": 2.5, "harmonic_mean": 1.7}}}, "notes_on_the_results": {"notes_with_values_in_HSE06_unless_they_name_another_method": ["This W_Hf–v_O(+3) lies 0.19 eV above the lowest that was found at that charge, and so is metastable. The level between the two charges' lowest states is at 3.26 eV from the valence band's edge.", "In the search for starts W_Hf–v_O(+2) had another spin within 0.1 eV, so its spin is undecided.", "At the other charge's structure W_Hf–v_O(+2) has a lower electronic state than the one whose values are given: by 0.10 eV in HSE06 (net spin 2 μB), 0.20 eV in DD-r²SCAN (net spin 2 μB) and 0.26 eV in HISS (net spin 2 μB)."]}, "run_times": ["HSE06 relaxation and search for lower electronic states in our DFT code, 4 runs (143 atoms): 36 to 115 s each on one H100.", "HSE06 in our DFT code: both charges' relaxations, the points of both curves, and the searches for lower electronic states (143 atoms): 337 s on one H100.", "HSE06 relaxation of the perfect supercell, and band edges in the primitive cell, in our DFT code (144 atoms): 24 s on one H200.", "HSE06 electron–phonon couplings with the band edges in our DFT code (143 atoms): 153 s on one H100.", "DD-r²SCAN in our DFT code: both charges' relaxations, the points of both curves, and the searches for lower electronic states (143 atoms): 355 s on one H100.", "DD-r²SCAN relaxation of the perfect supercell, and band edges in the primitive cell, in our DFT code (144 atoms): 24 s on one H200.", "HISS in our DFT code: both charges' relaxations, the points of both curves, and the searches for lower electronic states (143 atoms): 468 s on one H100.", "HISS relaxation of the perfect supercell, and band edges in the primitive cell, in our DFT code (144 atoms): 34 s on one H200.", "r²SCAN in our DFT code: both charges' relaxations, the points of both curves, and the searches for lower electronic states (143 atoms): 1,317 s on 32 vCPUs (Intel Xeon 6975P-C).", "r²SCAN relaxation of the perfect supercell, and band edges in the primitive cell, in our DFT code (144 atoms): 17 s on 32 vCPUs (AMD EPYC)."]}